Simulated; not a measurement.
{"formula": "C16H16O2", "space_group": "P2_1/c", "property": "electric field gradients and quadrupole couplings", "method": {"name": "r²SCAN+rVV10", "program": "dft", "known_error": "In our tests on 74 crystals, 83 quadrupole couplings of various elements lay typically 10% from the measured ones, and within 25% four times in five, though small ones can be far off."}, "notes": ["The gradients are for atoms at rest. Vzz is the tensor's principal value of largest size. A coupling is the size of eQVzz/h, for the isotope's tabulated quadrupole moment Q (Stone, IAEA, INDC(NDS)-0833, 2021). A site's number counts its element's sites in the structure's order.", "Our tests had no ²H. Where water or a CH₃, NH₃ or NH₄ group turns, a measured coupling is an average, and can be far smaller."], "caution": "Some of these results are doubtful; see the notes after them.", "values": {"sites": {"C1": {"Vzz_1e21_V_per_m2": 2.78, "asymmetry": 0.37}, "C2": {"Vzz_1e21_V_per_m2": 3.48, "asymmetry": 0.02}, "C3": {"Vzz_1e21_V_per_m2": 0.86, "asymmetry": 0.04}, "C4": {"Vzz_1e21_V_per_m2": 3.24, "asymmetry": 0.37}, "C5": {"Vzz_1e21_V_per_m2": 3.09, "asymmetry": 0.35}, "C6": {"Vzz_1e21_V_per_m2": 4.19, "asymmetry": 0.3}, "C7": {"Vzz_1e21_V_per_m2": 3.15, "asymmetry": 0.41}, "C8": {"Vzz_1e21_V_per_m2": 0.72, "asymmetry": 0.93}, "H1": {"Vzz_1e21_V_per_m2": 2.84, "asymmetry": 0.04, "isotope": "2H", "quadrupole_coupling_size_MHz": 0.196, "highest_NQR_line_MHz": 0.149}, "H2": {"Vzz_1e21_V_per_m2": 2.83, "asymmetry": 0.09, "isotope": "2H", "quadrupole_coupling_size_MHz": 0.196, "highest_NQR_line_MHz": 0.151}, "H3": {"Vzz_1e21_V_per_m2": 2.83, "asymmetry": 0.03, "isotope": "2H", "quadrupole_coupling_size_MHz": 0.195, "highest_NQR_line_MHz": 0.148}, "H4": {"Vzz_1e21_V_per_m2": 2.79, "asymmetry": 0.04, "isotope": "2H", "quadrupole_coupling_size_MHz": 0.193, "highest_NQR_line_MHz": 0.146}, "H5": {"Vzz_1e21_V_per_m2": 2.76, "asymmetry": 0.08, "isotope": "2H", "quadrupole_coupling_size_MHz": 0.191, "highest_NQR_line_MHz": 0.147}, "H6": {"Vzz_1e21_V_per_m2": 2.65, "asymmetry": 0.04, "isotope": "2H", "quadrupole_coupling_size_MHz": 0.183, "highest_NQR_line_MHz": 0.139}, "H7": {"Vzz_1e21_V_per_m2": 2.73, "asymmetry": 0.03, "isotope": "2H", "quadrupole_coupling_size_MHz": 0.189, "highest_NQR_line_MHz": 0.143}, "H8": {"Vzz_1e21_V_per_m2": 2.78, "asymmetry": 0.03, "isotope": "2H", "quadrupole_coupling_size_MHz": 0.192, "highest_NQR_line_MHz": 0.146}, "O": {"Vzz_1e21_V_per_m2": -18.2, "asymmetry": 0.2, "Vzz_axis": "at 90° to its shortest bond (to C)", "isotope": "17O", "quadrupole_coupling_size_MHz": 11.3, "highest_NQR_line_MHz": 3.35}}}, "structure": {"cell": {"a": 5.523, "b": 9.801, "c": 12.162, "beta": 116.62}, "sites": [["C", "4e", 0.017, 0.0173, 0.3478], ["C", "4e", 0.0664, 0.5293, 0.9681], ["C", "4e", 0.1219, 0.0235, 0.1682], ["C", "4e", 0.1525, 0.5331, 0.7872], ["C", "4e", 0.2612, 0.6367, 0.0221], ["C", "4e", 0.3453, 0.6455, 0.8415], ["C", "4e", 0.3959, 0.6938, 0.9639], ["C", "4e", 0.4014, 0.1954, 0.9797], ["H", "4e", 0.0659, 0.5809, 0.3785], ["H", "4e", 0.1287, 0.5981, 0.196], ["H", "4e", 0.1302, 0.557, 0.6081], ["H", "4e", 0.2058, 0.226, 0.974], ["H", "4e", 0.3059, 0.6752, 0.1127], ["H", "4e", 0.2887, 0.094, 0.1844], ["H", "4e", 0.3776, 0.1696, 0.8881], ["H", "4e", 0.4599, 0.104, 0.0375], ["O", "4e", 0.4606, 0.699, 0.7852]], "relaxed_in": "r²SCAN+rVV10", "starting_structure": "a measured one from the Crystallography Open Database"}, "ground_state": {"method": "r²SCAN+rVV10", "program": "dft", "energy_above_hull_meV_per_atom": 169, "magnetic_order": "none"}, "notes_on_the_results": {"notes": ["By Löwdin's projections, O's p orbital along the axis of Vzz holds 1.87 electrons, and the two across it 1.44 each on average. These counts move charge from anions to cations, so they compare only between sites with like neighbours, and to about 0.03 electron. In our tests such counts followed large changes of a gradient, but not always those of about 10%.", "Where the asymmetry is near 1, Vzz's sign and axis say little.", "The remaining notes are on the crystal's structure and ground state.", "Its volume ends 6% smaller than in the measured structure from which it began. The calculation leaves out thermal and zero-point expansion.", "In our tests on crystals of molecules, so narrow a gap in r²SCAN+rVV10 was typically 25 to 40% narrower than HSE06's, which may itself be too narrow."]}, "run_times": {"this_property": ["r²SCAN+rVV10 single point with electric field gradients (68 atoms, 72 k-points): 28 s on 16 vCPUs (Intel Xeon).", "r²SCAN+rVV10 single point (68 atoms, 72 k-points): 16 s on 16 vCPUs (AMD EPYC).", "Together these used 12 vCPU-minutes."]}}